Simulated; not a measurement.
{"formula": "Sr2CeNpAs4", "space_group": "P2/m", "property": "Mössbauer parameters", "of": {"nucleus": "237Np"}, "method": {"name": "r²SCAN+rVV10", "program": "dft", "known_error": "In our tests its isomer shifts missed 6 measured ones by 6 mm/s on average, of a range of 92."}, "notes": ["The parameters are for atoms at rest. They are calculated with harder PAW data than usual. Velocities are for the γ ray of 59.54 keV. The coupling is eQVzz, for the ground level's tabulated quadrupole moment Q of +3886 mb (Stone, IAEA, INDC(NDS)-0833, 2021).", "The isomer shift is against NpAl₂, from the density at the nucleus by a straight line that is fitted to the measured shifts of 6 sites. So few sites, of which only one is in a metal, make the known error itself unsure. The one of Np(VI) was missed by 16 mm/s when it was left out of the fit. We haven't compared this nucleus's calculated couplings with measured ones.", "Spin–orbit coupling is left out, which can move the gradients at and beside Ce and Np. In our tests it moved some heavy elements' by next to nothing, and Bi's in Bi₂Se₃ by over half.", "The gradients are those of the magnetic state, whose order, uneven filling of the orbitals or slight distortion can give a site a gradient or an asymmetry that the structure's symmetry forbids.", "The remaining notes are on the crystal's structure and ground state.", "r²SCAN leaves the 4f electron of trivalent Ce at the Fermi level, which can make an insulator a metal. A partly filled 4f shell has several states in r²SCAN, and a calculation can end in one that is up to 0.1 eV per atom above the lowest.", "A partly filled 5f shell has several states in r²SCAN, and a calculation can end in one that is up to 0.1 eV per atom above the lowest, with another gap and another ranking of the magnetic orders.", "The ground state's moments on neptunium are the spins alone, without the orbital moments that spin–orbit coupling brings. The real moments on neptunium, and their order, may be quite different, or they may vanish.", "r²SCAN+rVV10 can choose the wrong magnetic order, or give one to a crystal that really has none."], "caution": "The crystal's structure or ground state is in some doubt; see the notes after the results.", "structure": {"cell": {"a": 7.427, "b": 4.286, "c": 7.477, "beta": 109.3}, "sites": [["Sr", "1a", 0, 0, 0], ["Sr", "1e", 0.5, 0.5, 0], ["Ce", "1f", 0, 0.5, 0.5], ["Np", "1g", 0.5, 0, 0.5], ["As", "2m", 0.2423, 0, 0.7196], ["As", "2n", 0.2625, 0.5, 0.2811]], "relaxed_in": "r²SCAN+rVV10", "starting_structure": "a calculated one from the Alexandria database"}, "values": {"sites": {"Np": {"isomer_shift_mm_per_s": 1, "quadrupole_coupling_mm_per_s": null}}}, "ground_state": {"method": "r²SCAN+rVV10", "program": "dft", "energy_above_hull_meV_per_atom": 2, "magnetic_order": "antiferromagnetic"}, "notes_on_the_results": {"notes": ["At Np the calculation gives a quadrupole coupling eQVzz of +24.38 mm/s, from Vzz = +12.5 at 57° to its shortest bond (to As) and η = 0.08, with Vzz in 10²¹ V/m².", "No quadrupole coupling is given as a value, since the f shell may be partly filled, and this calculation can't be relied on for which of its orbitals are filled.", "No hyperfine field is given, since at Np it usually comes mostly from the 5f electrons' orbital moment, which needs spin–orbit coupling.", "The remaining notes are on the crystal's structure and ground state.", "At its size, the gap in r²SCAN+rVV10 is typically 20 to 40% too narrow, by our tests, and can be under half the real one.", "Its Ce comes out tetravalent, with no moment, which is doubtful in a compound without N, O, F or Cl: in our tests Ce was trivalent in all 30 such compounds that had a gap and a measured structure, though most of their formulas ask for that. So the real crystal, if it exists, may have moments on Ce, and then a narrower gap or none, whatever the method's usual error."]}, "run_times": {"this_property": ["r²SCAN+rVV10 single point with electric field gradients (16 atoms, 100 k-points, spin-polarised, 800 eV cutoff): 6.0 min on 16 vCPUs (Intel Xeon)."]}}